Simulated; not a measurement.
{"formula": "Hf2VPt", "space_group": "P4/mmm", "property": "magnetic ground state among collinear orders", "method": {"name": "r²SCAN", "program": "dft", "known_error": "On metals of V to Ni other than oxides and halides in our tests, it told rightly whether a magnet has a net moment or is an antiferromagnet in 82 of 96, made strong magnets' net moments 14% too large on average, and gave moments to 13 of 22 that have no magnetic order. Its competing phases and elements may have used any of our builds. Put on one zero, their energies agreed within 0.13 meV per atom in nine of ten, but about one magnetic run in fifty ended in another state."}, "notes": ["The moments are spins alone, and a site's is that within a sphere whose radius is about 0.4 of its atom's shortest bond.", "The values with spin–orbit coupling rest on a further run, with no atom moved and the spins started along c. All the others leave it out.", "Moments that are too large can reverse the polarisation's sign, as they do in iron.", "In our tests r²SCAN made most magnetic metals' net moments too large, a few by over half. A weak moment can be several times too large, and even a large one may not be real."], "caution": "Some of these results are doubtful; see the notes after them.", "structure": {"cell": {"a": 3.37, "c": 6.365}, "sites": [["Hf", "2g", 0, 0, 0.248], ["V", "1c", 0.5, 0.5, 0], ["Pt", "1d", 0.5, 0.5, 0.5]], "relaxed_in": "r²SCAN", "starting_structure": "a calculated one from the Alexandria database"}, "values": {"magnetic_order": "ferromagnetic", "kind_of_order_is_decided_in_this_method": true, "net_moment_μB_per_formula_unit": 1.93, "magnetisation_T": 0.31, "site_moments_μB": {"Hf": -0.03, "V": 1.82}, "spin_polarisation_at_fermi_level_percent": -44, "with_spin_orbit": {"sizes_of_spin_moments_μB": {"V": 1.81}, "net_spin_moment_μB_per_formula_unit": 1.93}, "without_it_on_the_same_k_points": {"sizes_of_spin_moments_μB": {"V": 1.82}, "net_spin_moment_μB_per_formula_unit": 1.93}, "list_of_orders": [{"order": "parallel spins", "energy_meV_per_magnetic_atom": 0}, {"order": "spins opposed in none of the V–V pairs at 3.38 Å and half at 6.34 Å", "energy_meV_per_magnetic_atom": 9.3}, {"order": "spins opposed in half of the V–V pairs at 3.38 Å and all at 6.34 Å", "energy_meV_per_magnetic_atom": 12.9}, {"order": "spins opposed in none of the V–V pairs at 3.38 Å and all at 6.34 Å", "energy_meV_per_magnetic_atom": 16.3}, {"order": "spins opposed in all of the V–V pairs at 3.38 Å and none at 6.34 Å", "energy_meV_per_magnetic_atom": 23}]}, "ground_state": {"method": "r²SCAN", "program": "dft", "energy_above_hull_meV_per_atom": 59}, "notes_on_the_results": {"notes": ["By their coarse meshes of k-points, the list's energies can be several meV off.", "The polarisation is averaged over about 0.1 eV, and is negative since it favours the minority spin.", "This is the lowest state found from eight collinear starts. The list's distances and energies, per V, are from rougher runs with fewer k-points, on the structure relaxed from parallel spins. With the two compared states relaxed and with the full k-points, the best other state (spins opposed in half of the pairs at 3.38 Å and all at 6.34 Å) lies 9.1 meV per V higher. The list leaves out further states, from +31 up."]}}